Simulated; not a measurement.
{"material": "amorphous Si₁₉In₁₄As₇Se₆₀", "nominal_atomic_percent": {"As": 7.0, "In": 14.0, "Se": 60.0, "Si": 19.0}, "how_its_cells_were_made": "A learned potential (a NEP) cooled 6 melts of about 100 atoms (starting temperature 1200 K) at 0.7 K/ps, under 0.3 GPa, and another, PET-MAD, annealed them. VASP, in r²SCAN+rVV10 without spin, then relaxed each glass's atoms and volume at 0 K. The melts were cooled under a load, which was chosen to bring six trial glasses near their measured densities. So fast a quench leaves more disorder than a real glass has, and the composition may really crystallise or unmix.", "cell": "Number 6 of 6. One cell's values scatter about the glass's.", "atoms_in_the_cell": {"As": 7, "In": 15, "Se": 61, "Si": 19}, "structure": {"method": "A learned potential's quench, last relaxed in r²SCAN+rVV10 by our DFT code.", "cubic_cell_side_angstrom": 14.546, "positions_angstrom": {"As": [[13.94, 1.66, 12.41], [11.62, 12.4, 8.07], [7.97, 12.51, 6.99], [10.19, 12.48, 5.94], [7.4, 13.82, 9.94], [6.47, 14.32, 12.25], [6.76, 12.42, 4.82]], "In": [[3.31, 5.32, 11.3], [2.42, 1.53, 0.75], [12.83, 3.51, 8.99], [2.93, 13.14, 9.21], [3.39, 12.96, 4.31], [1.41, 9.74, 8.6], [4.55, 9.49, 11.04], [6.64, 6.73, 11.48], [13.48, 6.28, 6.54], [14.0, 11.01, 4.24], [9.37, 8.84, 12.8], [13.35, 13.87, 13.63], [10.65, 0.2, 10.72], [2.08, 5.46, 1.98], [6.7, 3.17, 4.91]], "Se": [[10.99, 3.8, 11.83], [11.71, 8.63, 11.73], [5.06, 3.15, 11.06], [12.6, 6.16, 9.26], [2.81, 7.82, 1.36], [11.83, 1.77, 4.32], [2.83, 3.88, 3.84], [8.94, 0.29, 2.62], [10.25, 12.29, 10.06], [7.25, 9.21, 11.18], [8.38, 1.24, 5.97], [3.15, 9.9, 13.17], [5.4, 0.22, 8.78], [13.48, 11.71, 12.27], [11.66, 10.93, 3.11], [13.17, 1.13, 10.18], [6.48, 9.59, 0.25], [0.69, 8.56, 10.86], [13.82, 9.36, 0.35], [7.83, 3.06, 13.6], [8.52, 1.37, 9.86], [0.88, 4.74, 10.82], [2.59, 0.36, 11.1], [12.98, 6.06, 13.53], [4.94, 2.13, 0.41], [4.49, 7.06, 9.82], [5.74, 6.16, 3.05], [3.95, 10.7, 8.82], [8.12, 11.43, 3.07], [11.42, 5.43, 5.26], [8.01, 10.2, 7.62], [11.9, 10.0, 7.76], [1.38, 3.88, 14.43], [8.2, 5.1, 10.27], [8.78, 4.01, 3.6], [10.57, 0.32, 13.38], [0.31, 12.19, 9.1], [12.23, 2.85, 0.89], [10.71, 2.76, 7.74], [5.34, 4.61, 6.51], [13.62, 13.26, 5.57], [14.2, 3.5, 6.67], [4.91, 5.7, 13.43], [13.02, 13.75, 1.63], [13.95, 5.79, 2.35], [10.22, 10.81, 14.25], [10.87, 7.43, 1.9], [5.36, 1.18, 3.88], [2.32, 14.33, 6.95], [4.86, 12.51, 1.25], [1.24, 7.0, 7.68], [13.62, 8.31, 4.54], [9.74, 8.4, 5.09], [1.38, 11.47, 2.51], [3.13, 7.34, 5.11], [5.09, 12.35, 12.12], [1.71, 13.78, 14.28], [8.62, 6.45, 13.76], [1.63, 10.66, 6.07], [1.6, 0.71, 3.07], [4.95, 9.85, 3.84]], "Si": [[10.01, 10.18, 6.48], [11.82, 2.22, 13.27], [0.78, 12.67, 6.88], [5.62, 3.49, 13.3], [9.59, 1.96, 4.05], [8.92, 4.67, 12.35], [11.99, 3.37, 5.97], [12.21, 10.16, 13.34], [4.77, 0.83, 10.9], [4.18, 7.85, 3.14], [0.71, 13.53, 1.81], [0.27, 6.66, 9.73], [13.72, 4.49, 0.44], [12.89, 7.38, 0.87], [4.29, 5.42, 4.69], [6.15, 10.81, 2.14], [11.52, 8.78, 3.69], [7.3, 0.09, 4.22], [4.9, 11.11, 14.01]]}}, "density": {"method": "The volume that VASP's r²SCAN+rVV10 gave after the learned potential's quench.", "known_error": "It was about 4% under the measured density in 32 chalcogenide glasses and films.", "g_per_cm3": 4.1}, "thermal_conductivity": {"method": "Calculated by the harmonic theory of Allen and Feldman, in r²SCAN+rVV10 without spin, by our plane-wave PAW DFT code. That relaxed the cell's atoms again at its volume, to 0.003 eV/Å, and found its force constants by perturbation theory, at 300 eV and Γ. They were interpolated to 4×4×4 wavevectors, with the long-ranged forces of the Born charges. A mode's diffusivity sums its couplings to the others by the heat flux, and we gave that sum's delta function a Gaussian's standard deviation of 0.45 meV, which is four spacings of the lower half of the modes. The modes have Bose–Einstein statistics, and the structure is frozen at every temperature. Anharmonicity, the long free paths of sound waves, any electrons' heat and a film's interfaces are left out.", "known_error": "It usually reads low, and it failed its check on changes. For about 35 chalcogenide glasses and films at room temperature, it gave a median of about 0.75 of the measured value, and 0.6 to 1.15 for eight in ten. Most bulk selenides read about 0.7, as did Ge₂Sb₂Te₅, the best-measured film, while one laboratory's films and two Te-rich glasses mostly read high. It followed the changes among bulk Ge–Ga–Se glasses, but among like tellurides it did worse than assuming none. Other temperatures are unchecked, and many such glasses soften or crystallise below 600 K.", "at_300_k_w_per_m_k": 0.152, "along_x_y_and_z_at_300_k_w_per_m_k": [0.144, 0.184, 0.127], "by_temperature_w_per_m_k": {"100 K": 0.132, "150 K": 0.142, "200 K": 0.147, "250 K": 0.15, "300 K": 0.152, "400 K": 0.154, "500 K": 0.155, "600 K": 0.155}}, "dielectric_response": {"method": "Perturbation theory in r²SCAN+rVV10 by our DFT code, on one shifted k-point, with the ions' part from the harmonic modes at Γ. One soft mode can dominate that part in a cell.", "known_error": "These weren't checked against measurements, and defect levels in a quenched cell's gap can inflate them. In 99 chalcogenide cells the electronic constant was a median 6% above that of a method in VASP, and the static one 9%.", "electronic_dielectric_constant": 6.01, "static_dielectric_constant": 10.2, "mean_born_charges_e": {"As": 0.47, "In": 2.74, "Se": -1.44, "Si": 2.28}}, "run_times": ["r²SCAN+rVV10 relaxation, perturbation theory with a field and Allen–Feldman sums in our DFT code (102 atoms): 1,030 s on 16 vCPUs (AMD EPYC)."]}